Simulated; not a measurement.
{"film": "amorphous InGaZnO₄ (cooled at 3 K/ps)", "defect": "one H in an oxygen vacancy", "method": "Plane-wave PAW DFT in VASP 6.6.1, with the potentials In_d, Ga_d_GW, Zn, O and H, at 450 eV, in a periodic amorphous cell of about 72 metal atoms, made self-consistent at the one k-point (¼, ¼, ¼). Each run begins with a rough one in PBEsol, which in a charged cell gives a BRMIX warning, as it starts from neutral atoms. Every run is a single point at a structure that r²SCAN relaxed in our DFT code, in a cell that a learned potential had quenched. A defect's structure is a minimum from a search about one site. It needn't be the lowest there, nor its charge the stable one. The cell has one defect for about 100 O, and a uniform background cancels any charge. Its O are matched to the perfect film's by the least movement, which also names any vacant site, and a distance from the defect is from the nearest of that site and its H. r²SCAN and LAK are meta-GGAs, and HSE06 is a screened hybrid. A shift is a core electron's binding energy, as XPS sees it, less its element's mean in the perfect cell. An initial-state shift has no hole, and is that of the depth of r²SCAN's 1s level, for the metals too. A shift with the hole comes from the cost in total energy of taking an electron from one atom's O 1s, In 3d, Ga 2p or Zn 2p shell and out of the cell, while the valence electrons relax, without spin, and the atoms and the other core electrons are held. That cost less the 1s level's depth is set against its mean over eight O, or two atoms of that metal, drawn at random from the perfect cell, and the difference is added to the initial-state shift. A defect's cell is aligned with the perfect one on the levels of the half of the atoms that lie furthest from the defect. The atoms described are any hydroxyl's O, the nearest metal to any H on metal and, where electrons are trapped, the nearby metal or pair of metals whose spheres gain most s electrons in r²SCAN. Beside an H, those must also match the metals that hold the electrons in our DFT code. If that leaves no O or no metal, the most changed one is added, which is that within 4 Å whose 1s level the defect moves most, up or down. In, Ga and Zn count as bonded to O within 2.65, 2.35 and 2.5 Å, and to H within 2.45, 2.2 and 2.25, and H to O within 1.3.", "film's_making": "The film is modelled by 8 cubic, periodic and stoichiometric cells of 168 atoms, with no surface and no hydrogen of their own. A learned potential cooled each from a melt, at 3 K/ps from 1,900 to 700 K, at no pressure. r²SCAN relaxed the cells to zero pressure, though a cube keeps a shear stress of about 1 GPa, and aged them: it put a vacancy (neutral, and +2) or a proton at each O, or a hydride beside each metal atom, relaxed, undid that and relaxed again, and kept any form that was over 0.04 eV lower with no O–O or metal–metal bond. A wider search can still find lower ones. A sputtered or ALD film isn't made so, and its structure may differ.", "known_errors": "An initial-state shift can have the wrong sign beside a defect: in our first 450 or so defects, r²SCAN's hole added 0.4 to 1.0 eV at a hydroxyl, and took 0.3 to 1.0 eV from a metal with trapped electrons, 0.2 ± 0.1 from a hydride's metal and 0.1 ± 0.2 from an O beside a vacancy. Beside a charged defect that was alone, with no free carriers, the shifts would be roughly 0.2 eV higher for each positive charge and lower for each negative one, which can be 100% of them, and that isn't added. The few drawn atoms leave the zero of the shifts with a hole unsure by about 0.04 eV, or 8% of a shift of 0.5 eV. In five defects' cells, a cutoff of 600 eV or four k-points moved r²SCAN's shifts by at most 0.01 eV, or 2% of their mean size. Between gases, such shifts were within about 5% of those of PySCF with all electrons, though each metal had only two or three gases. No larger cell was tried, and no second code has repeated a film.", "lab_check": "Against hydroxyls' measured O 1s shifts in eight crystalline hydroxides and oxyhydroxides, r²SCAN's were 14% (0.16 eV) off on average, mostly too small, which passes our bar of 25%. LAK's and HSE06's were 12% off. In amorphous InGaZnO₄, ZnGa₂O₄ and ZnAl₂O₄, seven separations of O 1s from a metal's line, less the same in that metal's own oxide, were 92% (0.23 eV) off in r²SCAN, which misses that bar, though the sources themselves scatter by 0.1 to 0.3 eV. The shifts of metal–metal bonds in GaSe and InSe had the right sign and were 33% too small, but are too few for a test. No shift at a vacancy or a hydride was checked.", "series": "XPS shifts: single H atoms in oxygen vacancies in amorphous InGaZnO₄ (cooled at 3 K/ps)", "cell": {"name": "cell 5, site 127", "atoms_with_no_defect": "In24 Ga24 Zn24 O96", "side_Å": 12.88, "film's_density_g/cm³": 5.88}, "charge": "−1", "hydrogen_is": "H on metal", "metals_about_the_vacant_site_in_the_perfect_film": "In2Zn", "atoms_within_4_Å_of_the_defect_or_described_below,_by_their_numbers_in_this_cell,_xyz_in_Å": "the vacant site: -0.70 0.82 -3.40; H 167: 0.00 0.00 0.00; Zn 70: -1.91 1.52 -3.21; Ga 39: 0.36 1.78 -3.95; In 17: -0.71 -1.06 1.23; In 8: 0.00 -0.89 -1.82; O 163: -1.85 0.07 -1.74; O 156: 1.60 1.97 0.20; O 128: 0.01 0.69 2.50; O 158: 1.32 0.52 -5.06; O 133: -0.13 -2.59 -0.54; O 76: 2.03 -0.35 -1.76; O 153: 1.65 2.37 -2.71; Zn 48: 0.16 -1.09 -5.41; Zn 52: -2.76 0.88 -0.27; O 108: 0.17 -2.03 -3.61; O 125: -3.71 0.82 -3.74; O 103: -2.46 0.80 1.59; Ga 24: 2.42 1.43 -1.36; Ga 28: -1.16 2.10 2.20; O 89: -2.91 2.49 -1.68; O 114: -1.15 3.03 0.55; O 102: 0.69 -1.95 2.59; O 88: 2.95 -0.19 1.54; O 159: 0.96 3.22 -5.08; In 18: 2.08 1.48 2.36; O 130: -1.73 -1.67 -5.60; Zn 50: -3.68 -0.73 -2.39; O 122: -2.47 -2.08 1.40; Ga 35: 0.66 3.48 0.43; O 150: -2.87 2.93 -5.51; O 123: -2.63 -2.27 -2.63; Ga 36: 2.52 -1.84 2.14; O 109: -0.33 1.39 5.62", "about_this_form": ["A wider search in r²SCAN has since found a lower form at this site and charge.", "Its H is bonded as at charge +1, and metals nearby trap the two further electrons. Except in Ga-rich films with no In, such forms nearly always lie over their site's form at +1 in HSE06, even with the Fermi level at the conduction edge."], "atoms": [{"line": "O 1s of atom 123", "is": "the most changed O within 4 Å", "neighbours_(and_how_many_O_each_metal_has)": "Ga at 1.81 Å (4 O), Zn at 1.88 Å (4 O), In at 2.10 Å (5 O)", "from_the_defect_Å": 3.72, "in_the_perfect_film": "Ga at 1.89 Å (4 O), Zn at 1.91 Å (4 O), In at 2.26 Å (5 O), In at 2.43 Å (6 O)", "moved_from_there_Å": 0.56, "initial-state_shift_in_r²SCAN_eV": -0.66, "of_which_the_change_from_the_perfect_film_eV": -1.09, "shift_with_the_hole_eV": {"r²SCAN": -0.57, "LAK": -0.58, "HSE06": -0.59}}, {"line": "In 3d of atom 17", "is": "the nearest metal to an H on metal", "neighbours": "O at 2.04, 2.14, 2.28, 2.41 and 2.58 Å; H at 1.78 Å; nearest metal In at 3.14 Å", "from_the_defect_Å": 1.78, "in_the_perfect_film": "O at 2.04, 2.07, 2.11, 2.21 and 2.28 Å; nearest metal Zn at 3.20 Å", "moved_from_there_Å": 0.26, "initial-state_shift_in_r²SCAN_eV": 0.42, "of_which_the_change_from_the_perfect_film_eV": 0.44, "shift_with_the_hole_eV": {"r²SCAN": 0.22, "LAK": 0.23, "HSE06": 0.22}}, {"line": "Ga 2p of atom 39", "is": "a metal with a share of the trapped electrons", "neighbours": "O at 1.88, 1.93 and 1.94 Å; nearest metal Zn at 2.40 Å", "from_the_defect_Å": 1.53, "in_the_perfect_film": "O at 1.79, 1.82, 1.86 and 1.87 Å; nearest metal Zn at 2.86 Å", "moved_from_there_Å": 0.45, "s_electrons_gained_in_r²SCAN": 0.12, "initial-state_shift_in_r²SCAN_eV": 0.01, "of_which_the_change_from_the_perfect_film_eV": 0.18, "shift_with_the_hole_eV": {"r²SCAN": -0.37, "LAK": -0.37, "HSE06": -0.41}}, {"line": "Zn 2p of atom 70", "is": "a metal with a share of the trapped electrons", "neighbours": "O at 2.01, 2.07 and 2.07 Å; nearest metal Ga at 2.40 Å", "from_the_defect_Å": 1.41, "in_the_perfect_film": "O at 1.90, 2.00, 2.03 and 2.08 Å; nearest metal Zn at 2.73 Å", "moved_from_there_Å": 0.7, "s_electrons_gained_in_r²SCAN": 0.08, "initial-state_shift_in_r²SCAN_eV": 0.53, "of_which_the_change_from_the_perfect_film_eV": 0.44, "shift_with_the_hole_eV": {"r²SCAN": 0.07, "LAK": 0.04, "HSE06": 0.03}}], "other_atoms_within_4_Å": {"columns": "the atom (and its neighbours), its distance from the defect in Å, its initial-state shift in r²SCAN, and the change in that from the perfect film, in eV", "rows": ["In 8 (4 O and 1 H, was 6 O) 2.03 0.28 0.47", "O 163 (InZn3, was In2Zn) 2.15 -0.33 0.15", "O 156 (InGa2) 2.55 -0.18 0.09", "O 128 (In3Ga) 2.59 0.07 -0.24", "O 158 (InGaZn2) 2.64 0.26 0.08", "O 133 (In4) 2.65 -0.05 -0.07", "O 76 (In2Ga) 2.71 0.01 -0.03", "O 153 (Ga2Zn) 2.90 -0.26 -0.12", "Zn 48 (4 O) 2.91 0.40 0.26", "Zn 52 (4 O) 2.91 0.33 0.26", "O 108 (InGaZn) 2.98 0.22 0.22", "O 125 (InZn3) 3.03 -0.14 0.15", "O 103 (In2GaZn, was InGaZn) 3.04 -0.14 0.40", "Ga 24 (4 O) 3.13 -0.52 0.04", "Ga 28 (5 O, was 4 O) 3.25 0.21 0.21", "O 89 (GaZn3) 3.26 0.03 -0.17", "O 114 (Ga3) 3.29 0.52 0.18", "O 102 (In2GaZn, was InGaZn) 3.32 0.41 0.00", "O 88 (InGaZn) 3.33 -0.26 -0.11", "O 159 (InGa2Zn) 3.37 0.38 0.09", "In 18 (6 O) 3.48 -0.20 -0.08", "O 130 (InGaZn) 3.48 0.48 0.18", "Zn 50 (4 O) 3.51 0.01 -0.54", "O 122 (InGa2) 3.52 -0.21 0.02", "Ga 35 (4 O) 3.57 0.38 0.15", "O 150 (In2Zn, was In2Zn2) 3.69 -0.65 -0.56", "Ga 36 (4 O) 3.79 -0.12 -0.28", "O 109 (In2Zn) 3.92 -0.65 -0.01"]}, "initial-state_shifts_in_r²SCAN_of_the_cell's_95_O": {"mean_change_from_the_perfect_film_of_the_20_within_4_Å_eV": -0.04, "greatest_eV": {"here": 0.7, "at_the_same_sites_in_the_perfect_film": 0.79}, "number_over_+0.8_eV": {"here": 0, "at_the_same_sites_in_the_perfect_film": 0}}, "rough_addition_to_the_shifts_beside_the_defect_if_it_were_alone,_with_no_background_or_free_carriers,_as_a_point_charge_in_the_film's_calculated_static_permittivity_eV": -0.2, "mean_seconds_for_one_hole_on_16_vCPUs,_with_the_last_two_starting_from_r²SCAN's_orbitals": {"the start in PBEsol": 288, "r²SCAN": 476, "LAK": 630, "HSE06": 3068}, "run_times": ["r²SCAN ground state, with core levels and field gradients, in VASP, 2 runs (168 atoms): 854 to 863 s each on 16 vCPUs (AMD EPYC).", "single points with a core hole in r²SCAN, then LAK, then HSE06, in VASP, 4 runs (168 atoms): 3,890 to 5,190 s each on 16 vCPUs (AMD EPYC, Intel Xeon).", "LAK ground state, with core levels and field gradients, in VASP (168 atoms): 917 s on 16 vCPUs (AMD EPYC).", "HSE06 ground state, with core levels and field gradients, in VASP (168 atoms): 3,265 s on 16 vCPUs (AMD EPYC)."]}